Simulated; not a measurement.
{"material": "Fe(110) on Ga₂O₃(0001) (corundum structure)", "family": "metal films on oxides and halides", "design": {"metal": "Fe(110)", "substrate": "alpha-Ga2O3(0001)"}, "interface": "Fe(110) on Ga₂O₃(0001) (corundum structure)", "metal_structure": "bcc", "model": "A clean film on a clean face, at 0 K. It is strained to a common cell with at least six of its atoms to a layer, and never to a smaller one or a multiple of that, even where the two lattices match, so it usually meets the face at many different sites. The work of adhesion is the work to part them, or twice the metal's surface energy if that is less. The contact angle follows from it by the Young–Dupré equation.", "method": "r²SCAN+rVV10 with PAW at 450 eV, in the DFT code. The learned potential PET-MAD searched for the face's reconstruction and the film's placing, and DFT relaxed the lowest that it found, with the ceramic's lower half held and the film's outer layers rigid. There is no dipole correction. Each material's crystal and surface energy, and an insulator's band edges, were calculated once beforehand, and aren't among this design's timed runs.", "check_against_measurements": {"summary": "The work of adhesion was compared with published wetting, mostly read at second hand (Harding 1970, Ogino 1973, Li 1992, Gladkikh 2015, and others). Nearly all is of liquid drops, whose works were divided by 0.78, the median ratio of the liquids' measured tensions to the calculated surface energies. On 46 pairs, changes were 0.73 J/m² off, against 0.84 for predicting none, but changes of substrate alone were no better than predicting none, and Fe, Co and Ni on silica came out about 1 J/m² too low. So the least change is supported only for a change of metal. A single contact angle, fitted to all pairs, does better, at 0.60. Pairs that reacted in the laboratory were left out, though some are allowed here, such as Ti on MgO. The angle was not scored, and the height and the barrier are unchecked. Three pairs that were found later, on Y₂O₃ and BaTiO₃, were missed by 0.4 to 0.6 J/m², and leave those figures nearly as they are. Only 16 of the listed crystals were compared, so the rest are unchecked, as are films of Sb, Bi and compounds.", "properties": {"work of adhesion": {"bar": "missed, with an error in a change of 0.73 J/m² where at most 0.45 was allowed, and 73% of signs right where 80% were needed", "least_change_taken_as_resolved": "0.8 J/m²"}}, "failed": {"a work of adhesion's change between two substrates": "an error in a change of 0.68 J/m², against a bar of 0.45 and 0.60 for predicting no change"}}, "known_limit": "The work to part is the strained film's, while the metal's surface energy is the unstrained one. The contact angle, the cap on the work of adhesion and any interface energy therefore mix the two, and may be biased where the strain changes the film's area by over 5%, as it does in this cell. The size of that bias wasn't calculated.", "warnings": ["PET-MAD has no spin and distorts iron films, so this placing is little better than random. A defect left in the film can lower the work by about 0.25 J/m².", "The pair was screened for reactions by a potential with no spin, which can miss this metal's."], "work_of_adhesion_J_per_m2": 1.75, "work_to_part_J_per_m2": 1.75, "work_to_part_before_sides_relax_J_per_m2": 2.66, "work_to_part_by_PET_MAD_J_per_m2": 1.82, "given_back_as_sides_relax_J_per_m2": {"film": 0.39, "ceramic": 0.52}, "contact_angle_degrees": 113, "metal_surface_energy_J_per_m2": 2.84, "ceramic_surface_energy_mean_of_both_faces_J_per_m2": 1.48, "first_layer_above_highest_ceramic_atom_angstrom": 1.84, "first_layer_to_nearest_ceramic_atom": {"Fe–Ga": {"least_angstrom": 2.33, "mean_angstrom": 2.66, "film_atoms": 14, "film_atoms_near_the_least": 8, "near_means_within_angstrom": 0.35}, "Fe–O": {"least_angstrom": 2.19, "mean_angstrom": 2.58, "film_atoms": 14, "film_atoms_near_the_least": 7, "near_means_within_angstrom": 0.35}}, "in_the_top_angstrom_of_a_cell_of_the_bare_face": "2 Ga and 3 O", "area_angstrom2": 85.7, "film_principal_strains": [0.0671, -0.0042], "angle_as_laid_between_film_shortest_in_plane_bond_and_face_shortest_repeat_degrees": 0.0, "k_mesh": [5, 2, 1], "electron_barrier_with_HSE06_edges_eV": 1.28, "ceramic_HSE06_gap_on_its_mesh_eV": 4.76, "barrier_range_over_the_middle_atoms_eV": 0.24, "barrier_definition": "The bulk's HSE06 conduction edge, lined up on the electrostatic potential at the slab's middle atoms, less the slab's r²SCAN+rVV10 Fermi level. The range is the span of those atoms' line-ups. That span is between single sites of a thin, relaxed slab, and isn't the mean's error. In 173 test designs the innermost atoms alone moved the mean by at most about 0.25 eV.", "bulk_HSE06_and_r2SCAN_edges_seconds_on_16_CPUs": 32, "structure_relaxed_by_PET_MAD": {"cell_angstrom": [[4.974, 0.0, 0.0], [0.0, 17.232, 0.0], [0.0, 0.0, 25.501]], "elements": ["Ga", "Ga", "Ga", "Ga", "O", "O", "O", "O", "O", "O", "O", "O", "O", "O", "O", "O", "Ga", "Ga", "Ga", "Ga", "Ga", "Ga", "Ga", "Ga", "O", "O", "O", "O", "O", "O", "O", "O", "O", "O", "O", "O", "Ga", "Ga", "Ga", "Ga", "Ga", "Ga", "Ga", "Ga", "O", "O", "O", "O", "O", "O", "O", "O", "O", "O", "O", "O", "Ga", "Ga", "Ga", "Ga", "Ga", "Ga", "Ga", "Ga", "O", "O", "O", "O", "O", "O", "O", "O", "O", "O", "O", "O", "Ga", "Ga", "Ga", "Ga", "Fe", "Fe", "Fe", "Fe", "Fe", "Fe", "Fe", "Fe", "Fe", "Fe", "Fe", "Fe", "Fe", "Fe", "Fe", "Fe", "Fe", "Fe", "Fe", "Fe", "Fe", "Fe", "Fe", "Fe", "Fe", "Fe", "Fe", "Fe", "Fe", "Fe", "Fe", "Fe", "Fe", "Fe", "Fe", "Fe", "Fe", "Fe", "Fe", "Fe", "Fe", "Fe", "Fe", "Fe", "Fe", "Fe", "Fe", "Fe", "Fe", "Fe", "Fe", "Fe", "Fe", "Fe", "Fe", "Fe"], "positions_angstrom": [[4.972, 2.869, 5.5], [2.485, 7.177, 5.5], [4.972, 11.486, 5.5], [2.485, 15.794, 5.5], [4.035, 1.371, 5.609], [1.548, 5.679, 5.609], [4.035, 9.987, 5.609], [1.548, 14.295, 5.609], [1.764, 2.808, 5.609], [4.252, 7.116, 5.609], [1.764, 11.424, 5.609], [4.252, 15.732, 5.609], [1.656, 0.123, 5.609], [4.143, 4.431, 5.609], [1.656, 8.739, 5.609], [4.143, 13.047, 5.609], [4.973, 17.23, 6.5], [2.485, 4.306, 6.5], [4.973, 8.614, 6.5], [2.485, 12.922, 6.5], [2.486, 1.434, 6.855], [4.973, 5.742, 6.855], [2.486, 10.05, 6.855], [4.973, 14.358, 6.855], [3.435, 0.001, 7.846], [0.948, 4.309, 7.846], [3.435, 8.617, 7.846], [0.948, 12.925, 7.846], [3.254, 2.973, 7.846], [0.767, 7.281, 7.846], [3.254, 11.589, 7.846], [0.767, 15.897, 7.846], [0.77, 1.33, 7.846], [3.257, 5.638, 7.846], [0.77, 9.946, 7.846], [3.257, 14.254, 7.846], [0.0, 2.872, 8.686], [2.487, 7.18, 8.686], [0.0, 11.488, 8.686], [2.487, 15.796, 8.686], [0.012, 0.006, 9.245], [2.481, 4.295, 9.244], [-0.011, 8.62, 9.233], [2.483, 12.937, 9.225], [1.535, 2.861, 10.154], [3.987, 7.193, 10.11], [1.544, 11.511, 10.144], [4.036, 15.792, 10.134], [4.195, 4.195, 10.15], [1.687, 8.532, 10.172], [4.202, 12.833, 10.118], [1.724, 17.131, 10.149], [4.223, 1.539, 10.136], [1.72, 5.845, 10.14], [4.201, 10.159, 10.145], [1.727, 14.478, 10.13], [2.506, 1.416, 11.079], [4.959, 5.744, 11.007], [2.474, 10.061, 11.074], [4.978, 14.398, 11.052], [4.977, 2.848, 11.458], [2.472, 7.185, 11.456], [4.946, 11.542, 11.395], [2.517, 15.782, 11.45], [0.936, 1.53, 12.487], [3.451, 5.855, 12.413], [0.936, 10.298, 12.436], [3.42, 14.379, 12.406], [3.228, 0.02, 12.384], [0.714, 4.343, 12.409], [3.161, 8.698, 12.411], [0.666, 13.07, 12.34], [3.316, 2.658, 12.394], [0.743, 7.054, 12.309], [3.345, 11.315, 12.399], [0.889, 15.686, 12.41], [4.976, 17.23, 12.952], [2.536, 4.28, 12.893], [5.002, 8.73, 12.796], [2.421, 12.841, 12.812], [3.33, 14.002, 14.571], [3.373, 11.244, 14.489], [3.311, 8.707, 14.563], [5.569, 13.509, 14.364], [0.888, 11.059, 14.533], [0.902, 8.693, 14.94], [2.033, 6.338, 14.702], [2.779, 4.011, 15.113], [3.276, 1.703, 14.552], [4.675, 6.556, 14.114], [0.348, 4.286, 14.445], [0.802, 1.653, 14.534], [1.232, 15.672, 14.475], [3.566, 16.314, 14.704], [2.512, 15.068, 16.399], [4.522, 12.462, 16.07], [4.548, 10.095, 16.218], [-0.056, 15.181, 16.25], [2.026, 12.524, 15.973], [2.214, 10.096, 16.184], [2.266, 7.707, 16.446], [3.984, 5.408, 16.107], [4.518, 2.766, 16.17], [-0.384, 7.677, 16.286], [1.262, 5.042, 16.408], [1.904, 2.501, 16.332], [2.052, 0.229, 16.094], [-0.518, 0.469, 16.224], [2.004, 13.831, 17.982], [2.715, 11.369, 17.982], [3.426, 8.907, 17.982], [4.492, 13.831, 17.982], [0.228, 11.369, 17.982], [0.938, 8.907, 17.982], [1.649, 6.445, 17.982], [2.36, 3.984, 17.982], [3.07, 1.522, 17.982], [4.136, 6.445, 17.982], [-0.128, 3.984, 17.982], [0.583, 1.522, 17.982], [1.294, 16.292, 17.982], [3.781, 16.292, 17.982], [2.893, 15.062, 20.001], [3.603, 12.6, 20.001], [4.314, 10.138, 20.001], [0.406, 15.062, 20.001], [1.116, 12.6, 20.001], [1.827, 10.138, 20.001], [2.537, 7.676, 20.001], [3.248, 5.214, 20.001], [3.959, 2.753, 20.001], [0.05, 7.676, 20.001], [0.761, 5.214, 20.001], [1.472, 2.753, 20.001], [2.182, 0.291, 20.001], [-0.305, 0.291, 20.001]]}, "structure_relaxed_by_DFT": {"cell_angstrom": [[4.974, 0.0, 0.0], [0.0, 17.232, 0.0], [0.0, 0.0, 25.501]], "elements": ["Ga", "Ga", "Ga", "Ga", "O", "O", "O", "O", "O", "O", "O", "O", "O", "O", "O", "O", "Ga", "Ga", "Ga", "Ga", "Ga", "Ga", "Ga", "Ga", "O", "O", "O", "O", "O", "O", "O", "O", "O", "O", "O", "O", "Ga", "Ga", "Ga", "Ga", "Ga", "Ga", "Ga", "Ga", "O", "O", "O", "O", "O", "O", "O", "O", "O", "O", "O", "O", "Ga", "Ga", "Ga", "Ga", "Ga", "Ga", "Ga", "Ga", "O", "O", "O", "O", "O", "O", "O", "O", "O", "O", "O", "O", "Ga", "Ga", "Ga", "Ga", "Fe", "Fe", "Fe", "Fe", "Fe", "Fe", "Fe", "Fe", "Fe", "Fe", "Fe", "Fe", "Fe", "Fe", "Fe", "Fe", "Fe", "Fe", "Fe", "Fe", "Fe", "Fe", "Fe", "Fe", "Fe", "Fe", "Fe", "Fe", "Fe", "Fe", "Fe", "Fe", "Fe", "Fe", "Fe", "Fe", "Fe", "Fe", "Fe", "Fe", "Fe", "Fe", "Fe", "Fe", "Fe", "Fe", "Fe", "Fe", "Fe", "Fe", "Fe", "Fe", "Fe", "Fe", "Fe", "Fe"], "positions_angstrom": [[4.972, 2.869, 5.5], [2.485, 7.177, 5.5], [4.972, 11.486, 5.5], [2.485, 15.794, 5.5], [4.035, 1.371, 5.609], [1.548, 5.679, 5.609], [4.035, 9.987, 5.609], [1.548, 14.295, 5.609], [1.764, 2.808, 5.609], [4.252, 7.116, 5.609], [1.764, 11.424, 5.609], [4.252, 15.732, 5.609], [1.656, 0.123, 5.609], [4.143, 4.431, 5.609], [1.656, 8.739, 5.609], [4.143, 13.047, 5.609], [4.973, 17.23, 6.5], [2.485, 4.306, 6.5], [4.973, 8.614, 6.5], [2.485, 12.922, 6.5], [2.486, 1.434, 6.855], [4.973, 5.742, 6.855], [2.486, 10.05, 6.855], [4.973, 14.358, 6.855], [3.435, 0.001, 7.846], [0.948, 4.309, 7.846], [3.435, 8.617, 7.846], [0.948, 12.925, 7.846], [3.254, 2.973, 7.846], [0.767, 7.281, 7.846], [3.254, 11.589, 7.846], [0.767, 15.897, 7.846], [0.77, 1.33, 7.846], [3.257, 5.638, 7.846], [0.77, 9.946, 7.846], [3.257, 14.254, 7.846], [0.0, 2.872, 8.686], [2.487, 7.18, 8.686], [0.0, 11.488, 8.686], [2.487, 15.796, 8.686], [0.003, 0.007, 9.253], [2.489, 4.311, 9.267], [-0.011, 8.618, 9.276], [2.48, 12.919, 9.262], [1.528, 2.87, 10.1], [4.006, 7.164, 10.096], [1.528, 11.492, 10.131], [4.032, 15.808, 10.093], [4.205, 4.203, 10.129], [1.703, 8.525, 10.121], [4.212, 12.812, 10.083], [1.727, 17.122, 10.098], [4.198, 1.552, 10.08], [1.717, 5.837, 10.127], [4.191, 10.169, 10.113], [1.705, 14.471, 10.099], [2.478, 1.436, 11.037], [4.973, 5.74, 11.076], [2.468, 10.057, 11.107], [4.971, 14.367, 11.027], [4.964, 2.839, 11.418], [2.487, 7.185, 11.438], [4.933, 11.496, 11.414], [2.504, 15.816, 11.421], [0.94, 1.476, 12.325], [3.446, 5.832, 12.401], [0.899, 10.194, 12.431], [3.448, 14.422, 12.249], [3.22, 0.093, 12.342], [0.678, 4.303, 12.414], [3.198, 8.692, 12.32], [0.653, 13.005, 12.374], [3.305, 2.696, 12.355], [0.829, 7.028, 12.331], [3.288, 11.37, 12.381], [0.891, 15.664, 12.401], [4.984, 17.218, 12.888], [2.496, 4.298, 12.911], [4.963, 8.607, 12.861], [2.461, 12.978, 12.849], [2.485, 13.635, 15.112], [3.196, 11.223, 14.658], [3.64, 8.674, 14.939], [4.948, 13.52, 14.392], [0.678, 11.019, 14.548], [1.131, 8.61, 15.024], [1.808, 6.174, 14.862], [2.654, 3.771, 15.179], [3.207, 1.488, 14.32], [4.244, 6.195, 14.515], [0.217, 3.84, 14.522], [0.768, 1.331, 14.863], [1.431, 15.916, 14.638], [3.921, 16.029, 14.935], [3.164, 14.919, 16.847], [3.908, 12.394, 16.698], [4.616, 9.966, 16.712], [0.66, 14.808, 16.686], [1.368, 12.321, 16.699], [2.142, 9.958, 16.712], [2.74, 7.444, 16.751], [3.579, 5.09, 16.77], [4.19, 2.524, 16.664], [0.233, 7.397, 16.748], [1.022, 4.966, 16.737], [1.67, 2.46, 16.785], [2.424, 0.099, 16.616], [-0.062, 0.064, 16.723], [2.255, 13.614, 18.695], [2.966, 11.153, 18.695], [3.676, 8.691, 18.695], [4.742, 13.614, 18.695], [0.478, 11.153, 18.695], [1.189, 8.691, 18.695], [1.9, 6.229, 18.695], [2.61, 3.767, 18.695], [3.321, 1.306, 18.695], [4.387, 6.229, 18.695], [0.123, 3.767, 18.695], [0.834, 1.306, 18.695], [1.544, 16.076, 18.695], [4.032, 16.076, 18.695], [3.143, 14.845, 20.713], [3.854, 12.383, 20.713], [4.565, 9.922, 20.713], [0.656, 14.845, 20.713], [1.367, 12.383, 20.713], [2.077, 9.922, 20.713], [2.788, 7.46, 20.713], [3.499, 4.998, 20.713], [4.209, 2.536, 20.713], [0.301, 7.46, 20.713], [1.011, 4.998, 20.713], [1.722, 2.536, 20.713], [2.433, 0.075, 20.713], [-0.054, 0.075, 20.713]]}, "notes_on_the_results": {"warnings": ["The ceramic's top, from which the height is taken, is at its highest Ga, and 0.47 Å above the bare face's. Of the atoms in its outer 1 Å, 4 of 8 Ga have risen by 0.41 to 0.47 Å. The rest have kept their heights within 0.1 Å."]}, "run_times": ["search of a film's placings with PET-MAD (136 atoms): 248 s on 16 vCPUs (AMD EPYC).", "r²SCAN+rVV10 relaxation of a slab (136 atoms): 1,930 s on 60 vCPUs (AMD EPYC).", "r²SCAN+rVV10 relaxation of a slab, 5 runs (56 to 80 atoms): 119 to 932 s each on 16 vCPUs (AMD EPYC, Intel Xeon).", "r²SCAN+rVV10 levels of a slab (136 atoms): 233 s on 60 vCPUs (Intel Xeon)."]}